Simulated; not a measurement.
{"formula": "Tb3ReO7", "space_group": "Amm2", "property": "piezoelectric response", "method": {"name": "r²SCAN, from the Berry phases and stresses of strained cells, the Born charges and the vibrations at Γ, at 0 K, with those charges from Berry phases, and with the electronic permittivity in HSE06, in its magnetic order and averaged over that order's domains", "program": "our DFT code", "known_error": "In our tests of r²SCAN on three crystals like wurtzite, d₃₃ was 2 to 20% from the measured one, and a soft crystal's coefficients, or those whose electrons' and atoms' parts largely cancel, can be much further off; none of those tests used our PAW files with 4f in the core or was on a magnet."}, "notes": ["Perturbation theory here doesn't take r²SCAN with spin, so the electronic permittivity, on which k² and g rest in part, is HSE06's. In our tests HSE06's electronic permittivity was 5% below the measured one in MnO, and 7 to 25% below PBEsol+U's in four oxides.", "The coefficients are the independent ones of one structural domain, in Voigt's notation, with x along a and y in the plane of a and b. e is for a held strain, and d for a free crystal. Both change sign in the inverted crystal.", "The values leave out spin–orbit coupling.", "The remaining notes are on the crystal's structure and ground state.", "Tb is calculated as trivalent, with its 4f electrons held in the core, so their moment and levels are left out. Its PAW file is pslibrary's, regenerated with an added f projector that was set by agreement with VASP.", "Tb's filled 4f level can really lie above the anions' bands, and narrow the gap greatly.", "r²SCAN can choose the wrong magnetic order, or give one to a crystal that really has none."], "caution": "The crystal's structure or ground state is in some doubt; see the notes after the results.", "structure": {"cell": {"a": 7.385, "b": 10.467, "c": 7.446}, "sites": [["Tb", "4c", 0.247, 0, 0], ["Tb", "4d", 0, 0.222, 0.3356], ["Tb", "4e", 0.5, 0.2264, 0.749], ["Re", "4c", 0.2517, 0, 0.5435], ["O", "2a", 0, 0, 0.4537], ["O", "2b", 0.5, 0, 0.6489], ["O", "4d", 0, 0.1349, 0.0639], ["O", "4e", 0.5, 0.1323, 0.0239], ["O", "8f", 0.2119, 0.1259, 0.7421], ["O", "8f", 0.2925, 0.135, 0.3796]], "relaxed_in": "r²SCAN", "starting_structure": "a measured one from the Crystallography Open Database"}, "values": {"largest_longitudinal_e_C_per_m2": 1.73, "largest_longitudinal_d_pC_per_N": 13.7, "largest_shear_d_pC_per_N": 13.8, "size_of_hydrostatic_d_pC_per_N": 8.5, "largest_longitudinal_g_mV_m_per_N": 69.2, "largest_thickness_coupling_k2_percent": 9.7, "largest_shear_thickness_coupling_k2_percent": 7.0, "largest_clamped_film_e31f_C_per_m2": 1.01, "largest_harvesting_figure_GPa": 5.3, "e_C_per_m2": {"e15": 0.15, "e24": -0.75, "e31": 0.16, "e32": -0.52, "e33": -1.73}, "d_pC_per_N": {"d15": 2.4, "d24": -9.0, "d31": 3.6, "d32": 1.6, "d33": -13.7}, "elastic_constants_GPa": {"C11": 287, "C12": 129, "C13": 78.7, "C22": 314, "C23": 109, "C33": 161, "C44": 83.5, "C55": 61.2, "C66": 93.0}}, "ground_state": {"method": "r²SCAN", "program": "our DFT code", "energy_above_hull_meV_per_atom": 32, "magnetic_order_without_4f_moments": "antiferromagnetic"}, "notes_on_the_results": {"notes": ["The longitudinal e is largest in size along c, at −1.73 C/m². Of that, +0.02 comes from the electrons with the atoms held, and −1.75 from the atoms' shifts, to which the vibration at 157 cm⁻¹ (53% Tb, 29% O and 18% Re, by kinetic energy) gives −1.40.", "A plate's most nearly longitudinal thickness vibration has a coupling k² of up to 9.7%, with the plate's normal along c. Along it, the static permittivity with the cell held is 19.7, and the stiffness against stretching is 161 GPa. A shear thickness vibration's k² is up to 7.0%, with the normal along (x, y, z) = (0.54, 0.00, 0.84). Its motion is along (x, y, z) = (0.74, 0.00, −0.67), with an e of 0.90 C/m² in size and a stiffness at zero field of 65.8 GPa. The static permittivity along that normal is 18.4.", "In a film that its substrate holds in the plane, the transverse coefficient e₃₁,f, which is the charge on its faces for a stretch in the plane, is up to 1.01 C/m² in size, with the film's normal along c. With that normal, e₃₁,f is +1.01 C/m² for a stretch along (x, y, z) = (1.00, 0.00, 0.00), against +0.66 for one across that. Of the +1.01, −0.17 comes from the electrons with the atoms held, and +1.18 from the atoms' shifts, to which the vibration at 157 cm⁻¹ (53% Tb, 29% O and 18% Re, by kinetic energy) gives +1.02. The harvesting figure e₃₁,f²/ε is up to 5.3 GPa, with the normal along c, where the film's relative permittivity is 21.8.", "In size, the largest longitudinal d is 13.7 pC/N, along c. The largest voltage coefficient g of a plate with electrodes on its faces, which is d over the free crystal's permittivity, both along its normal, is 69.2 mV m/N, along c. The largest shear coefficient of any cut is 13.8 pC/N in size, with the field along (x, y, z) = (0.56, 0.00, 0.83), and the shear in a plane that contains the field. The hydrostatic coefficient, which is the polarisation that an equal pressure on all sides gives, is 8.5 pC/N in size. For a field along the polar axis, in whichever sense gives the larger result, the least of the three principal strain coefficients is −3.6 pC/N.", "For comparison, the crystal was relaxed again and calculated wholly in PBEsol, with a U of 2.5 eV on Re. Its volume there is 1.2% smaller. Its gap on the k-mesh is then 0.81 eV. That gives a largest longitudinal e of 1.61 C/m² and d of 13.4 pC/N. That relaxation, and any run in PBEsol with phonons or Berry phases, count in this record's times, but not in its values.", "The remaining notes are on the crystal's structure and ground state.", "The crystal's relaxation began in space group Cmcm with 22 atoms in the primitive cell, and didn't keep that symmetry.", "Against the structure on which the magnetic orders were first compared, the lowest one's relaxation strains the crystal by up to 2.5% and shifts atoms by up to 0.34 Å.", "Without a U, the gap in r²SCAN of a compound with moments on an open d shell can be several times too narrow.", "The ground state leaves out spin–orbit coupling, which is strong on Re, and can change or remove the moments, and with them the order and any gap."]}, "run_times": {"this_property": ["Our DFT code, r²SCAN finite-difference Γ-point phonons with their ground state (44 atoms, 75 k-points, spin-polarised): 5.2 h on 16 vCPUs (Intel Xeon).", "Our DFT code, r²SCAN single point with Berry-phase polarisation, 86 runs (44 atoms, spin-polarised): from 87 s to 9.8 min (both of those: 96 k-points) on 16 vCPUs, summing to 6.6 h.", "Our DFT code, HSE06 single point (44 atoms, 24 k-points, spin-polarised): 60 min on 16 vCPUs (Intel Xeon).", "Our DFT code, HSE06 DFPT permittivity and Born charges with their ground state (44 atoms, 24 k-points, spin-polarised): 19 h on 32 vCPUs (Intel Xeon).", "Our DFT code, PBEsol+U single point, 4 runs (44 atoms, spin-polarised): from 29 s (24 k-points) to 91 s (96 k-points) on 16 vCPUs (AMD EPYC), summing to 3.5 min.", "Our DFT code, PBEsol+U search for the lowest filling of the orbitals (44 atoms, 9 k-points, spin-polarised, light settings): 3.1 min on 16 vCPUs (AMD EPYC).", "Our DFT code, PBEsol+U relaxation (44 atoms, 36 k-points, spin-polarised, 8 steps): 4.2 min on 16 vCPUs (AMD EPYC).", "Our DFT code, PBEsol+U single point with band energies, 3 runs (44 atoms, 75 k-points, spin-polarised): from 66 s (bands at 10 k-points) to 6.8 min (bands at 97 k-points) on 16 vCPUs (AMD EPYC), summing to 9.7 min.", "Our DFT code, PBEsol+U DFPT Γ-point phonons, permittivity and Born charges with their ground state (44 atoms, 45 k-points, 96-point k-mesh for the field's response in a reduced basis, spin-polarised): 5.1 h on 32 vCPUs (Intel Xeon).", "Our DFT code, PBEsol+U single point with Berry-phase polarisation, 9 runs (44 atoms, 175 k-points, spin-polarised): 8.1 to 17 min each on 32 vCPUs (Intel Xeon), summing to 1.8 h.", "Together these used 1039 vCPU-hours."]}}